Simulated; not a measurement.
{"formula": "Sr2Pd3O8", "space_group": "C2/m", "property": "lattice thermal conductivity", "of": {"temperature_K": 600}, "method": {"name": "the phonons' Boltzmann equation with three-phonon, four-phonon and isotope scattering, and wave-like tunnelling between branches, on forces from r²SCAN", "program": "The DFT code, phono3py 4.13 and FourPhonon 1.3, with our own scripts for the force constants", "known_error": "In our test of r²SCAN near 300 K on 44 crystals that are bonded in three dimensions, it lay typically 13% above single crystals' measured values and 50% above polycrystals', and one in ten was off by a factor of 2."}, "notes": ["The crystal is taken as perfectly ordered, and any mixing of its elements on one kind of site, as in a solid solution, would usually lower the conductivity, and greatly if their masses differ widely.", "The conductivity is a mean over directions, for the perfect lattice as it is at 0 K, whether or not that survives to this temperature.", "The force constants were fitted to the forces in 108 randomly displaced supercells, with Born charges found by perturbation theory with r²SCAN.", "The strongest bonds set the cubic forces' share, which says little of a loosely held atom.", "The carriers' medians are weighted by the heat that each mode carries, and that of the free path needn't be the product of the other two. These medians follow whichever modes still carry the heat, so more scattering can raise them.", "Branches are counted from the lowest at each wavevector.", "The phonons' mesh has 630 wavevectors, and a listed mode's share of the heat is that of all its equivalent wavevectors together. The modes nearest Γ also stand for the longer waves that the mesh misses, so their shares, and those of the lowest frequencies, depend on the mesh.", "Tunnelling between branches is in the conductivity, and is left out of the shares of the heat and of the medians.", "An element's sites are numbered in the order in which the structure lists them.", "Wavevectors q are in the reciprocal axes of the conventional cell.", "The remaining notes are on the crystal's structure and ground state.", "In our tests on compounds of Rh, Ir, Pd, Pt or Au with oxygen or a halogen, the gap in r²SCAN was typically 30 to 50% narrower than HSE06's, which may itself be too wide."], "structure": {"cell": {"a": 11.636, "b": 6.207, "c": 5.277, "beta": 109.78}, "sites": [["Sr", "4i", 0.2788, 0, 0.8339], ["Pd", "2a", 0, 0, 0], ["Pd", "4h", 0, 0.2527, 0.5], ["O", "4i", 0.0931, 0, 0.4021], ["O", "4i", 0.4009, 0, 0.5453], ["O", "8j", 0.1002, 0.2219, 0.8909]], "relaxed_in": "r²SCAN", "starting_structure": "a calculated one from the Alexandria database"}, "values": {"conductivity_W_per_m_K": 5.9, "conductivity_by_axis_W_per_m_K": {"a": 4.4, "b": 6.5, "c": 6.8}, "principal_conductivities_W_per_m_K": [4.3, 6.5, 6.8], "isotopically_pure_conductivity_W_per_m_K": 5.9, "conductivity_in_100_nm_grains_W_per_m_K": 4.1, "conductivity_by_axis_within_one_100_nm_grain_W_per_m_K": {"a": 3.0, "b": 4.7, "c": 4.8}, "frequency_below_which_heat_is_carried_in_100_nm_grains_cm-1": {"50%": 79, "90%": 233}, "percent_of_heat_by_the_lowest_three_branches_in_100_nm_grains": 67, "lattice_thermal_diffusivity_mm2_per_s": 2.1, "isochoric_heat_capacity_MJ_per_m3_K": 2.79, "heat_carriers": {"median_free_path_nm": 31, "median_speed_km_per_s": 2.8, "median_lifetime_ps": 9.1, "percent_of_heat_capacity_that_carries_half_the_heat": 0.99}, "frequency_below_which_heat_is_carried_cm-1": {"50%": 61, "90%": 196}, "percent_of_heat_by_frequency_cm-1": {"0 to 50": 37, "50 to 100": 37, "100 to 150": 11, "150 to 200": 6, "200 to 250": 3, "250 to 300": 1, "300 to 350": 1, "over 350": 4}, "percent_of_heat_by_branch": {"1": 23, "2": 27, "3": 26, "4": 4, "5": 2, "6": 1, "7 to 39": 17}, "modes_that_carry_the_most_heat": [{"branch": 3, "at": "q = (0, 1/7, 0)", "equivalent_wavevectors": 2, "frequency_cm-1": 44, "speed_km_per_s": 5.5, "lifetime_ps": 32, "percent_of_heat": 2.7}, {"branch": 2, "at": "q = (0, 1/7, 0)", "equivalent_wavevectors": 2, "frequency_cm-1": 23, "speed_km_per_s": 2.9, "lifetime_ps": 87, "percent_of_heat": 2.1}, {"branch": 3, "at": "q = (1/5, 1/7, 0)", "equivalent_wavevectors": 4, "frequency_cm-1": 51, "speed_km_per_s": 5.2, "lifetime_ps": 18, "percent_of_heat": 2.1}, {"branch": 3, "at": "q = (1/5, 0, 0)", "equivalent_wavevectors": 2, "frequency_cm-1": 33, "speed_km_per_s": 5.3, "lifetime_ps": 38, "percent_of_heat": 2.1}, {"branch": 3, "at": "q = (0, 1/7, 1/9)", "equivalent_wavevectors": 4, "frequency_cm-1": 61, "speed_km_per_s": 5.5, "lifetime_ps": 15, "percent_of_heat": 2.0}, {"branch": 3, "at": "q = (1/5, 0, −1/9)", "equivalent_wavevectors": 2, "frequency_cm-1": 46, "speed_km_per_s": 5.7, "lifetime_ps": 25, "percent_of_heat": 1.9}, {"branch": 1, "at": "q = (0, 0, 1/9)", "equivalent_wavevectors": 2, "frequency_cm-1": 21, "speed_km_per_s": 2.9, "lifetime_ps": 91, "percent_of_heat": 1.9}, {"branch": 3, "at": "q = (1/5, 1/7, −1/9)", "equivalent_wavevectors": 4, "frequency_cm-1": 60, "speed_km_per_s": 5.3, "lifetime_ps": 15, "percent_of_heat": 1.8}], "heat_capacity_weighted_anharmonic_linewidth_percent_of_frequency": 1.7, "cubic_forces_at_classical_thermal_displacements_percent_of_harmonic": 20, "four_phonon_percent_of_heat_carrying_phonons_scattering": 7, "tunnelling_percent_of_conductivity": 5}, "ground_state": {"method": "r²SCAN", "program": "dft", "energy_above_hull_meV_per_atom": 0, "magnetic_order": "none"}, "notes_on_the_results": {"notes": ["The direction of the lowest principal value lies 8° from the normal to b and c.", "The conductivity would be 8% higher without four-phonon scattering, and unchanged in the relaxation-time approximation.", "Our own correction for the longest sound waves, which phono3py's mesh samples poorly, gives 13% of the conductivity.", "The grains' walls are taken to scatter every phonon. The conductivity in grains includes 0.29 W/(m K) of tunnelling, which was calculated again with the walls' scattering added to the modes' widths. The values by axis within one grain include tunnelling.", "Tunnelling isn't calculated again for the mean values without four-phonon scattering and with one isotope of each element, but is held at 0.29 W/(m K).", "By the fitted force constants, the lowest optical mode at Γ is 135 cm⁻¹, moving the atoms mostly along b, with 63% of its kinetic energy on Sr and 28% on Pd (28% on Pd2); and the lowest mode of the waves that double the cell, at the zone-boundary point q = (1, 0, 0), is 58 cm⁻¹, moving the atoms mostly along b, with 71% of its kinetic energy on Pd (51% on Pd2 and 19% on Pd1) and 24% on O. A mode can be low because its atoms are heavy, so these shares needn't show which atom is held most loosely.", "A separate calculation of its harmonic spectrum, by frozen waves, found no imaginary mode at its own wavevectors."]}, "run_times": {"this_property": ["Drawing of randomly displaced supercells: 2 s on 4 vCPUs (AMD EPYC).", "r²SCAN single point, 102 runs: from 6 s (52 atoms, 2×2×2 k-mesh) to 59 s (65 atoms, 3×3×3 k-mesh) on 16 vCPUs, summing to 27 min.", "r²SCAN single point, 10 runs (39 atoms, 12 k-points): 12 to 13 s each on 4 vCPUs (AMD EPYC), summing to 2.1 min.", "r²SCAN DFPT permittivity and Born charges with their ground state (13 atoms, 135 k-points, further k-points of its own for the field's response): 27 s on 16 vCPUs (Intel Xeon).", "phono3py and FourPhonon, phonon Boltzmann transport with three-phonon scattering and randomly sampled four-phonon processes, after a fit of force constants to given forces (13 atoms, 630 three-phonon q-points): 6.8 min on 16 vCPUs (Intel Xeon).", "Together these used 9.3 vCPU-hours."]}}